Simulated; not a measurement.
{"formula": "Na3PuI6", "space_group": "C2", "property": "magnetic ground state among collinear orders", "method": {"name": "r²SCAN+U (U = 1 eV on Pu)", "program": "dft", "known_error": "Our tests don't give its error for the magnetic order of a compound of Np or Pu, and it can choose the wrong order, or give one to a crystal that really has none."}, "notes": ["The moments are spins alone, and a site's is that within a sphere whose radius is about 0.4 of its atom's shortest bond.", "The values with spin–orbit coupling rest on a further run, with no atom moved and the spins started along c. All the others leave it out. A small change in an actinide's spin doesn't show that the coupling matters little.", "The moments on plutonium are the spins alone, without the orbital moment, which opposes the spin and is usually as large or larger. The real moments on plutonium, and their order, may be quite different, or they may vanish. With five 5f electrons plutonium's real moment is about 1 μB at most, and with six it is zero, so a larger spin here doesn't mean a larger real moment."], "caution": "Some of these results are doubtful; see the notes after them.", "values": {"magnetic_order": "ferromagnetic", "kind_of_order_is_decided_in_this_method": false, "net_moment_μB_per_formula_unit": 5.0, "magnetisation_T": 0.14, "site_moments_μB": {"Pu": 4.93}, "with_spin_orbit": {"sizes_of_spin_moments_μB": {"Pu": 4.76}, "net_spin_moment_μB_per_formula_unit": 4.86}, "without_it_on_the_same_k_points": {"sizes_of_spin_moments_μB": {"Pu": 4.93}, "net_spin_moment_μB_per_formula_unit": 5.0}}, "structure": {"cell": {"a": 7.931, "b": 13.654, "c": 7.897, "beta": 109.85}, "sites": [["Na", "2a", 0, 0, 0], ["Na", "2a", 0, 0.3341, 0], ["Na", "2b", 0, 0.8356, 0.5], ["Pu", "2a", 0, 0.6656, 0], ["I", "4c", 0.2394, 0.8281, 0.2452], ["I", "4c", 0.2413, 0.6688, 0.7603], ["I", "4c", 0.2454, 0.5032, 0.2409]], "relaxed_in": "r²SCAN+U (U = 1 eV on Pu)", "starting_structure": "a calculated one, made by putting other elements into a structure from the Materials Project or the Crystallography Open Database and relaxing it with the learned potential PET-OMat"}, "ground_state": {"method": "r²SCAN+U", "program": "dft", "energy_above_hull_meV_per_atom": 3}, "notes_on_the_results": {"notes": ["The magnetic order is undecided, since the lowest states are too close to rank with confidence. One of them has opposed spins and no net moment, and the values are for another. The spins lie 7.9 Å or more apart and hardly couple, so they would be paramagnetic at all but the lowest temperatures.", "This is the lowest state found from six collinear starts. With the full k-points, and relaxed only where that promised a gain, the best other state, in which the share of Pu–Pu pairs that are opposed is 2/3 at 7.90 Å, lies within 0.1 meV per Pu of it. The gap depends on the order: in r²SCAN+U and on the same k-points, another state, with opposed spins and no net moment, has a gap that is 0.12 eV wider.", "The electrons with a U may settle in several states, and this is the lowest that a search found in this cell. The orbitals with a U have less symmetry than the starting structure, and the atoms were free to follow."]}}